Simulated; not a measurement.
{"material": "amorphous Si₇₇B₂₃ oxide", "family": "silicate glasses and oxynitrides", "design": {"base": "Si", "second": "B", "second_percent": 23, "third": null, "third_percent": 0, "fourth": null, "fourth_percent": 0, "nitrogen": 0}, "nominal_atomic_percent": {"B": 7.97, "O": 65.34, "Si": 26.69}, "method": "One cell of this glass, which learned potentials quenched from the melt and DFT then relaxed. One cell's values scatter about the glass's. Springs kept the hot anions from pairing. So fast a quench leaves more disorder than a real glass has, and the composition may really crystallise or unmix. VASP then calculated the cells in r²SCAN+rVV10 at one k-point, without spin. A cell counts as relaxed if no force is over 0.15 eV/Å. A learned potential proposes how the ions follow a strain or a field, and directions in which it slides are pinned. That can leave one cell's modulus a fifth too high. The moduli are Voigt's averages, an upper bound. Neighbours are counted within 1.32 times the cation's usual distance to its three nearest anions, and their means are over the cations. The mean bond length averages each kind of bond's median. The formation energy is from the elements' crystals and molecules, whose runs had their own cutoff and k-meshes, with no correction. The electrons' responses are plain r²SCAN's. The spectrum is of independent electrons on a finer mesh, with the empty bands raised by HSE06's shift. Tauc's line is fitted where α is 30,000 to 200,000 per cm, and no gap is given where it ends well below the cells' lowest transitions. The index is at 633 nm, from ε∞ in a finite field, with that spectrum's dispersion.", "check_against_measurements": {"summary": "Against measurements on dense films and bulk glasses of oxides and oxynitrides, this method's mean error, and its root-mean-square error in a change, were: density 1% low and 5% (45 cases); Young's modulus 18% low and 21% (29 cases); index 1% high and 3% (34 cases); dielectric constant κ 3% low and 37% (76 cases); Tauc gap 13% low and 23% (31 cases, and 1 with no value). Over amorphous materials of all sorts, they were 1% high and 2% for 50 bond lengths, and 1% high and 13% for 53 coordination numbers. No formation energy or thermal conductivity was compared.", "properties": {"density": {"bar": "met", "least_change_taken_as_resolved": "12%"}, "Young's modulus": {"bar": "missed, with an error in a change of 21% (23% among films), against a bar of 11% and 64% for predicting no change", "least_change_taken_as_resolved": "26%"}, "refractive index": {"bar": "missed, with an error in a change of 4.1% among films, against a bar of 3.5% and 19% for predicting no change", "least_change_taken_as_resolved": "7%"}, "dielectric constant κ": {"bar": "missed, with an error in a change of 37% (45% among films), against a bar of 15% and 90% for predicting no change", "least_change_taken_as_resolved": "57%"}, "Tauc gap": {"bar": "missed, with an error in a change of 23%, against a bar of 9% and 39% for predicting no change", "least_change_taken_as_resolved": "26%"}, "mean bond length": {"bar": "missed, with an error in a change of 2.7% among films, against a bar of 2% and 22% for predicting no change", "least_change_taken_as_resolved": "4%"}, "mean coordination number": {"bar": "missed, with an error in a change of 13% (15% among films), against a bar of 10% and 69% for predicting no change", "least_change_taken_as_resolved": "17%"}}}, "caution": "Some of these results are doubtful; see the notes after them.", "atoms_in_the_cell": {"B": 8, "O": 66, "Si": 27}, "density_g_per_cm3": 2.05, "youngs_modulus_gpa": 44.065, "mean_coordination": 3.743, "mean_bond_length_angstrom": 1.573, "formation_energy_ev_per_atom": -2.866, "static_dielectric_constant": 3.517, "refractive_index": 1.443, "tauc_gap_ev": 8.422, "bulk_modulus_gpa": 25.775, "shear_modulus_gpa": 18.133, "electronic_dielectric_constant": 2.06, "hse06_gap_between_levels_at_gamma_ev": 7.275, "failures": [], "structure_from_the_learned_potential": {"cubic_cell_side_angstrom": 11.551, "positions_angstrom": {"B": [[0.439, 0.216, 0.52], [10.997, 9.728, 4.864], [1.902, 9.736, 4.693], [4.177, 3.011, 0.341], [2.354, 3.654, 1.803], [10.811, 5.895, 11.232], [10.03, 2.934, 4.437], [0.413, 8.19, 7.964]], "O": [[9.693, 0.574, 7.309], [6.07, 5.028, 10.612], [0.724, 6.043, 2.946], [5.097, 5.215, 8.193], [0.384, 5.707, 6.423], [7.757, 5.166, 8.664], [2.692, 5.639, 9.482], [4.866, 0.684, 8.944], [6.219, 2.989, 8.888], [9.769, 6.732, 3.312], [4.213, 7.596, 8.831], [5.115, 8.164, 5.012], [11.449, 8.162, 1.762], [2.022, 10.488, 5.817], [10.318, 5.987, 0.943], [0.043, 8.923, 7.063], [4.209, 9.893, 10.062], [1.832, 3.625, 7.146], [4.051, 10.387, 7.415], [3.022, 9.42, 3.953], [1.07, 0.604, 10.923], [8.397, 0.271, 9.557], [4.228, 2.629, 10.585], [0.077, 1.071, 1.511], [7.649, 7.68, 4.514], [9.949, 8.864, 4.877], [6.367, 10.054, 8.633], [10.315, 2.783, 3.118], [6.167, 5.975, 1.469], [7.86, 3.979, 0.723], [2.974, 2.815, 0.945], [2.957, 6.031, 6.933], [10.275, 4.118, 5.071], [4.867, 8.172, 2.4], [0.182, 10.44, 0.673], [0.257, 1.715, 6.093], [10.012, 5.723, 10.133], [0.781, 7.409, 8.924], [8.782, 1.483, 0.313], [3.125, 6.86, 3.839], [0.659, 9.33, 4.313], [6.403, 1.299, 10.932], [7.505, 10.686, 0.249], [5.12, 7.785, 11.372], [9.494, 6.453, 5.931], [0.73, 1.711, 8.643], [2.541, 7.903, 10.82], [9.08, 3.333, 9.986], [7.006, 9.937, 5.957], [8.839, 9.739, 8.034], [5.241, 3.54, 1.021], [10.513, 3.325, 0.619], [9.364, 9.904, 2.07], [2.126, 4.696, 4.769], [0.631, 6.028, 11.105], [1.775, 10.873, 8.538], [7.246, 8.326, 1.294], [2.688, 1.16, 6.951], [10.871, 11.013, 9.352], [9.566, 8.927, 11.487], [1.09, 3.387, 2.211], [10.05, 4.519, 7.734], [6.933, 7.886, 7.108], [10.777, 11.045, 5.141], [9.481, 1.868, 5.088], [2.951, 4.789, 2.265]], "Si": [[9.253, 7.443, 4.664], [6.3, 4.605, 9.071], [5.436, 1.905, 9.798], [2.629, 11.1, 7.152], [7.342, 9.44, 7.505], [8.301, 9.444, 0.882], [9.245, 4.701, 9.12], [4.04, 8.305, 10.3], [4.039, 8.175, 3.793], [10.431, 0.851, 5.908], [9.47, 11.146, 8.561], [1.841, 5.013, 6.322], [11.284, 2.611, 1.857], [10.981, 6.696, 2.259], [0.736, 0.26, 9.374], [10.405, 5.173, 6.288], [2.198, 5.622, 3.443], [1.671, 6.728, 10.12], [6.616, 8.373, 5.543], [9.027, 3.064, 0.04], [10.635, 9.384, 1.135], [5.828, 7.553, 1.261], [4.879, 10.634, 8.78], [7.798, 0.513, 11.024], [1.377, 2.088, 7.198], [3.774, 6.108, 8.331], [6.371, 4.627, 0.596]]}}, "structure_relaxed_by_dft": {"cubic_cell_side_angstrom": 11.548, "positions_angstrom": {"B": [[0.445, 0.219, 0.533], [10.981, 9.738, 4.838], [1.894, 9.731, 4.686], [4.176, 3.019, 0.324], [2.352, 3.666, 1.789], [10.804, 5.886, 11.243], [10.021, 2.948, 4.431], [0.398, 8.194, 7.981]], "O": [[9.687, 0.533, 7.284], [6.067, 5.026, 10.596], [0.717, 6.037, 2.977], [5.098, 5.21, 8.177], [0.393, 5.72, 6.396], [7.763, 5.17, 8.653], [2.696, 5.626, 9.482], [4.869, 0.679, 8.93], [6.23, 2.987, 8.872], [9.765, 6.749, 3.325], [4.213, 7.592, 8.836], [5.105, 8.168, 5.018], [11.456, 8.15, 1.764], [2.004, 10.464, 5.825], [10.323, 5.97, 0.964], [0.015, 8.939, 7.095], [4.187, 9.894, 10.063], [1.816, 3.627, 7.143], [4.047, 10.371, 7.409], [3.021, 9.423, 3.948], [1.074, 0.6, 10.926], [8.394, 0.27, 9.542], [4.237, 2.638, 10.562], [0.084, 1.081, 1.519], [7.638, 7.684, 4.521], [9.935, 8.875, 4.9], [6.355, 10.035, 8.646], [10.311, 2.807, 3.11], [6.175, 5.974, 1.459], [7.864, 3.975, 0.699], [2.963, 2.834, 0.919], [2.955, 6.032, 6.934], [10.272, 4.122, 5.079], [4.866, 8.16, 2.404], [0.185, 10.44, 0.695], [0.244, 1.712, 6.093], [9.991, 5.726, 10.15], [0.793, 7.409, 8.928], [8.789, 1.481, 0.3], [3.115, 6.866, 3.853], [0.649, 9.324, 4.301], [6.405, 1.297, 10.917], [7.523, 10.684, 0.248], [5.137, 7.794, 11.37], [9.485, 6.459, 5.941], [0.73, 1.711, 8.64], [2.547, 7.88, 10.833], [9.091, 3.327, 9.966], [7.005, 9.93, 5.978], [8.832, 9.71, 8.059], [5.241, 3.54, 1.01], [10.525, 3.322, 0.601], [9.372, 9.896, 2.087], [2.148, 4.682, 4.767], [0.627, 6.012, 11.101], [1.779, 10.875, 8.539], [7.251, 8.33, 1.31], [2.678, 1.155, 6.932], [10.869, 11.015, 9.353], [9.574, 8.924, 11.49], [1.091, 3.398, 2.217], [10.071, 4.537, 7.737], [6.92, 7.867, 7.118], [10.773, 11.062, 5.091], [9.469, 1.872, 5.076], [2.946, 4.808, 2.251]], "Si": [[9.242, 7.452, 4.676], [6.306, 4.604, 9.055], [5.442, 1.905, 9.78], [2.626, 11.091, 7.144], [7.334, 9.419, 7.526], [8.309, 9.444, 0.894], [9.25, 4.707, 9.116], [4.042, 8.302, 10.308], [4.035, 8.175, 3.794], [10.417, 0.85, 5.888], [9.468, 11.127, 8.556], [1.846, 5.012, 6.314], [11.285, 2.623, 1.855], [10.98, 6.691, 2.275], [0.739, 0.262, 9.378], [10.408, 5.185, 6.285], [2.201, 5.622, 3.448], [1.672, 6.712, 10.124], [6.605, 8.37, 5.554], [9.036, 3.062, 0.024], [10.643, 9.377, 1.147], [5.837, 7.551, 1.264], [4.868, 10.626, 8.779], [7.8, 0.512, 11.013], [1.37, 2.085, 7.191], [3.776, 6.103, 8.33], [6.373, 4.624, 0.584]]}}, "notes_on_the_results": {"known_limit": "Over the 6 cells of amorphous Si₇₇B₂₃ oxide, 3 of the 48 B atoms have only two neighbours. The learned potential's fast quench often leaves such atoms, so boron's coordination here, and the properties that depend on it, needn't be a real glass's."}, "run_times": ["melt and quench on the learned potential PET-MAD-S 1.6 (with VASP's single points, to correct its pressure), 5 runs (101 atoms): 4,156 to 7,493 s each on 4 vCPUs (AMD EPYC, Intel Xeon).", "r²SCAN+rVV10 relaxation in VASP, 6 runs (98 to 101 atoms): 208 to 460 s each on 16 vCPUs (AMD EPYC, Intel Xeon).", "r²SCAN response to a field in VASP, 4 runs (101 atoms): 721 to 2,018 s each on 16 vCPUs (AMD EPYC, Intel Xeon).", "r²SCAN response to a field in VASP (again, by damped steps, as the Born charges had missed their sum rule), 3 runs (101 atoms): 1,716 to 2,259 s each on 16 vCPUs (AMD EPYC).", "r²SCAN+rVV10 force constants in VASP, 4 runs (101 atoms): 496 to 609 s each on 16 vCPUs (AMD EPYC).", "r²SCAN+rVV10 elastic constants in VASP, 6 runs (98 to 101 atoms): 674 to 1,132 s each on 16 vCPUs (AMD EPYC, Intel Xeon).", "HSE06 levels in VASP, 4 runs (101 atoms): 117 to 190 s each on 16 vCPUs (AMD EPYC, Intel Xeon).", "r²SCAN optical spectrum in VASP, 4 runs (101 atoms): 394 to 609 s each on 16 vCPUs (AMD EPYC).", "melt and quench on the learned potential PET-MAD-S 1.6 (98 atoms): 6,412 s on 4 vCPUs (AMD EPYC)."]}